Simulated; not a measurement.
{"formula": "Rb3Tl3ZnF8", "space_group": "R-3m", "property": "spin–orbit splittings at the band edges", "method": {"name": "r²SCAN with spin–orbit coupling", "program": "dft", "known_error": "In our tests on 11 semiconductors with no atom heavier than tellurium, r²SCAN's split-off energies were typically 5% under the measured ones (in Carrier and Wei, arXiv:cond-mat/0403409), while its gaps are usually too narrow, and its spin splittings have had only one test against measurement (Sakano et al., arXiv:1205.3005)."}, "notes": ["The bands, and so the gap, were made self-consistent with spin–orbit coupling, with no atom moved.", "The crystal has an inversion, which with time reversal keeps every level twofold, so no band's spins are split.", "Coordinates of k are in the reciprocal axes of the conventional cell.", "The remaining notes are on the crystal's structure and ground state.", "Without spin–orbit coupling, the gap in r²SCAN of a halide of Tl or Pb is typically about 10% too narrow.", "With spin–orbit coupling a gap in r²SCAN is usually too narrow, so it needn't be nearer the real one than the gap without."], "values": {"r²SCAN_gap_without_the_coupling_eV": 4.04, "r²SCAN_gap_with_the_coupling_eV": 3.87, "valence_top_at": "zone-boundary point k = (0, 0, 1.5)", "conduction_bottom_at": "zone-boundary point k = (0.5, 0, 0.5)", "valence_spin_splitting_meV": 0, "valence_spin_splitting_coefficient_α_eV_Å": 0, "conduction_spin_splitting_meV": 0, "conduction_spin_splitting_coefficient_α_eV_Å": 0}, "structure": {"cell": {"a": 7.721, "c": 18.848}, "sites": [["Rb", "9d", 0.5, 0, 0.5], ["Tl", "9e", 0.5, 0, 0], ["Zn", "3b", 0, 0, 0.5], ["F", "6c", 0, 0, 0.2501], ["F", "18h", 0.1266, 0.8734, 0.5638]], "relaxed_in": "r²SCAN", "starting_structure": "a calculated one from the Alexandria database"}, "ground_state": {"method": "r²SCAN", "program": "dft", "energy_above_hull_meV_per_atom": 71, "magnetic_order": "none"}, "notes_on_the_results": {"notes": ["Without the coupling, neither edge is a threefold level that lies clear of the other bands, so no split-off energy is given."]}, "run_times": {"this_property": ["r²SCAN+SOC single point with band energies (15 atoms, 3×3×3 k-mesh, with a search for the band edges over many further k-points): 8 s on 16 vCPUs (Intel Xeon)."]}}